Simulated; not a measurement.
{"step": "CH3C(CH3)(O)N* → CH3C(CH3)N* + O*", "face": "Cu(111)", "about": "Part of a network of reactions for the thermal atomic layer deposition of Cu on itself. The slab was cut from the crystal at rev-vdW-DF2's lattice (a = 3.608 Å), and is 6.2 Å thick, with its lowest 50% of atoms held. In rev-vdW-DF2's tests of this slab with Cl, CO and an adatom, a finer k-mesh than the energies' moved an energy of adsorption by up to 0.02 eV (1.4%), a wider cell (where the site was the same) by 0.03 eV (2.2%), and more held layers by 0.04 eV (3.0%), where the percentages are of those energies' mean size.", "method": "Plane-wave PAW DFT in our DFT code. rev-vdW-DF2 made the structures and vibrations, from starts that learned potentials proposed, and r²SCAN+rVV10, optB88-vdW and RPBE are single points on those structures. optB88-vdW is close kin to rev-vdW-DF2, so their agreement shows little, and RPBE has no dispersion, so it binds large fragments too weakly. A star marks what is adsorbed. Each fragment is alone in its cell on a clean face, where a film that grows is crowded and rough. Energies are electronic, with no zero-point energy unless they say so. The slab is Cu64, with its lowest 32 atoms held, in a cell of 0.90 nm² by 22.5 Å, with a dipole correction. Its k-mesh is 2×2 shifted for structures and 4×4 shifted for energies, which are extrapolated from a Gaussian smearing of 0.2 eV. Each energy had a search for lower electronic states. rev-vdW-DF2's also tested for a magnet, and the other methods have spin only where it found one. Wavenumbers are with the slab held still, so by the reduced mass the stretch of a bond to one of its atoms is too low, by up to about half where that atom is much the lighter. Reactants and products are each at their lowest found, and apart, from runs that aren't among those timed here. Atoms count as bonded within 1.22 times the sum of their covalent radii plus 0.1 Å, and hollows of different stacking aren't told apart.", "search": "The learned potential PET-MAD began 18 scans and 40 guesses with the bonds half made, and refined the lowest, which it also tried at 24 other places. Another learned potential climbed from 32 copies of the lowest tops. DFT tried 3 of the lowest paths, and a lower one may exist. Moves between sites and conformers are taken to be faster than the step. One calculator jumped between all these structures, which is the likely cause of any warning on its trajectory's energy.", "known_errors": ["Against 15 barriers of small molecules on Ru, Rh, Ir and NiAl, derived from measurements (three are those of functionals that match molecular beams, one of them RPBE), the mean absolute error was 0.41 eV (46% of the mean size) in rev-vdW-DF2, 0.50 (55%) in r²SCAN+rVV10, 0.35 (39%) in optB88-vdW and 0.16 (18%) in RPBE. On average rev-vdW-DF2 put the 7 from the gas 0.56 eV (77%) too low, the 5 splittings on the surface 0.29 eV (31%) too low and the 3 recombinations 0.28 eV (22%) too high. In rev-vdW-DF2, 29 differences between them of over 0.2 eV (0.87 on average) were 58% off, and 86% had the right sign. So rev-vdW-DF2 missed our pass mark (0.2 eV and 25%, with differences under 50% off and 85% right in sign). RPBE met it. Trends between faces are barely tested. No measured case had a halogen, a precursor or a large ligand, or was on Mo or a silicide.", "A random 162 steps were searched again on PET-MAD alone, about three times as hard and from another seed. In rev-vdW-DF2 its top was over 0.1 eV lower (about 14% of a typical barrier) in 24, and that much higher in 11. Only 10 of the lower ones were converged saddles that lead to the products, and those were at most 0.5 eV lower.", "As a test of the program alone, VASP made r²SCAN+rVV10 single points on the same structures for 1099 steps of smaller fragments without spin. Its barriers differed from our DFT code's by a mean 0.004 eV (0.6% of their mean size), and by at most 0.03."], "outcome": "The top is a saddle that was converged on DFT's forces, with a negative curvature along its mode. DFT relaxations from its two sides gave the structures before and after it. Those could stop at 0.05 eV/Å, so either may be a shelf and no true minimum.", "top_above_the_reactants_eV": {"rev-vdW-DF2": 0.19, "r²SCAN+rVV10": 0.18, "optB88-vdW": 0.17, "RPBE": 0.22, "range": "0.05 eV, 26% of their mean size (0.02 eV without RPBE)"}, "reaction_energy_eV": {"rev-vdW-DF2": -0.58, "r²SCAN+rVV10": -0.66, "optB88-vdW": -0.6, "RPBE": -0.75, "range": "0.17 eV, 26% of their mean size (0.08 eV without RPBE)", "signs": "agree"}, "rates": {"about": "By transition-state theory, at kT/h over the highest in free energy of the top and the two sides, with no tunnelling, diffusion or count of equivalent paths. Where two fragments meet, a constant is per site, and is to be multiplied by both coverages. The adsorbate's atoms vibrate harmonically on a rigid slab, with imaginary modes and those under 50 cm⁻¹ raised to that, which understates the entropy of what is loosely bound.", "°C": [200, 300, 400], "forward": {"rev-vdW-DF2_zero_point_change_to_the_top_eV": -0.04, "rev-vdW-DF2_prefactor_over_the_top_at_300_°C_per_s": "1.0e+13", "log10_rate_constant_per_s": {"rev-vdW-DF2": [11.4, 11.7, 12.0], "r²SCAN+rVV10": [11.5, 11.8, 12.0], "optB88-vdW": [11.5, 11.9, 12.1], "RPBE": [11.0, 11.4, 11.7], "range": [0.5, 0.5, 0.4], "range_without_RPBE": [0.1, 0.2, 0.1]}}, "backward": {"rev-vdW-DF2_zero_point_change_to_the_top_eV": -0.01, "rev-vdW-DF2_prefactor_over_the_top_at_300_°C_per_s": "2.2e+11", "log10_rate_constant_per_s": {"rev-vdW-DF2": [3.3, 4.7, 5.7], "r²SCAN+rVV10": [2.6, 4.1, 5.2], "optB88-vdW": [3.2, 4.7, 5.6], "RPBE": [1.1, 2.9, 4.1], "range": [2.2, 1.8, 1.6], "range_without_RPBE": [0.7, 0.6, 0.5]}}}, "in_rev-vdW-DF2": {"apart": {"CH3C(CH3)(O)N*": "N to 3 Cu; O to 2 Cu", "CH3C(CH3)N*": "N to 3 Cu", "O*": "O to 3 Cu"}, "along_the_path": {"before": {"eV_against_the_top_on_the_structures_mesh": -0.22, "parting_C5–O11_Å": 1.47, "bonded": "N to 3 Cu; O to 2 Cu"}, "top": {"eV_against_the_top_on_the_structures_mesh": 0.0, "parting_C5–O11_Å": 1.86, "bonded": "N to 3 Cu; O to 3 Cu"}, "after": {"eV_against_the_top_on_the_structures_mesh": -0.84, "parting_C5–O11_Å": 4.1, "bonded": "N to 3 Cu; O to 3 Cu"}}, "at_the_top": {"bonds_to_the_slab_Å": {"N10–Cu(s)": [1.93, 1.93, 2.04], "O11–Cu(s)": [1.95, 1.97, 2.1]}, "own_bonds_Å": {"C1–C5": 1.51, "C5–C6": 1.51, "C5–N10": 1.36}, "bader_charge_e": -1.3, "bader_charges_e": {"C1": 0.03, "C5": 0.62, "C6": 0.04, "N10": -1.14, "O11": -0.94}, "work_function_eV": {"clean": 5.02, "with_it": 4.45}, "d_band_centre_of_the_bonded_atoms_when_clean_eV": -2.44, "largest_move_of_a_slab_atom_Å": 0.21, "wavenumbers_cm-1": "395i 94 136 151 179 209 240 249 256 366 401 455 497 567 816 894 950 1023 1032 1178 1258 1333 1347 1404 1408 1422 1429 2926 2933 2985 2998 3032 3038", "structure_Å": "C1 0.00 0.00 3.04; H2 -0.33 -0.78 3.74; H3 0.73 -0.45 2.35; H4 0.48 0.81 3.60; C5 -1.21 0.51 2.29; C6 -2.19 1.27 3.16; H7 -1.68 2.02 3.77; H8 -2.96 1.76 2.54; H9 -2.70 0.55 3.82; N10 -1.73 -0.25 1.28; O11 -0.48 1.93 1.33; Cu(s) -1.64 -1.85 0.20; Cu(s) -3.05 0.42 0.05; Cu(s) -0.33 0.37 -0.07; Cu(s) -1.73 2.71 0.05; Cu(s) 0.94 2.63 0.16"}}, "run_times": ["a search for a fragment's poses with the learned potential PET-MAD (75 atoms): 685 s on 16 vCPUs (Intel Xeon).", "a search for a step's saddles with the learned potential PET-MAD (75 atoms): 983 s on 16 vCPUs (AMD EPYC).", "rev-vdW-DF2 search for a saddle and its ends in our DFT code, with the learned potential PET-MAD choosing the steps (75 atoms): 1,045 s on 16 vCPUs (AMD EPYC).", "rev-vdW-DF2 relaxation of a slab in our DFT code (64 atoms): 33 s on 16 vCPUs (AMD EPYC).", "rev-vdW-DF2 single point on a slab in our DFT code, with a search for lower electronic states, 3 runs (64 to 75 atoms): 61 to 589 s each on 16 vCPUs (AMD EPYC, Intel Xeon).", "r²SCAN+rVV10 single point on a slab in our DFT code, with a search for lower electronic states, 2 runs (64 to 75 atoms): 156 to 348 s each on 16 vCPUs (AMD EPYC, Intel Xeon).", "optB88-vdW single point on a slab in our DFT code, with a search for lower electronic states, 2 runs (64 to 75 atoms): 51 to 84 s each on 16 vCPUs (AMD EPYC, Intel Xeon).", "RPBE single point on a slab in our DFT code, with a search for lower electronic states, 2 runs (64 to 75 atoms): 42 to 77 s each on 16 vCPUs (AMD EPYC, Intel Xeon).", "searches for saddles and their ends with a learned potential, and not DFT (75 atoms): 16 s on one shared H100.", "rev-vdW-DF2 force constants of an adsorbate by finite differences in our DFT code, 2 runs (75 atoms): 351 to 854 s each on 16 vCPUs (AMD EPYC, Intel Xeon)."]}